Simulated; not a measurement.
{"formula": "C24H22CuN4O8", "space_group": "P-1", "property": "effective masses", "method": {"name": "r²SCAN+rVV10 without spin–orbit coupling or phonons, as the bare bands' conductivity masses, averaged over each edge's carriers at 300 K", "program": "The DFT code and BoltzTraP2 26.3.1"}, "notes": ["A carrier's mass is the harmonic mean over directions.", "The distance to the next band is the least at one k-point, among the states within 0.1 eV of the edge.", "A density-of-states mass is that of one band with both spins which would hold as many carriers.", "The moments are held in their order, which a real crystal may have lost at 300 K. Another order, even of nearly the same energy, can halve or double a heavy mass.", "Values are capped at 50 mₑ. A heavier mass is only rough, and the interpolation's noise can make it far too light.", "Coordinates of k are in the reciprocal axes of the conventional cell.", "The remaining notes are on the crystal's structure and ground state.", "r²SCAN binds monovalent Cu in oxides too weakly against divalent Cu and the metal, by about 0.1 eV for each Cu atom in our test against measurement. So it makes Cu₂O unstable against CuO and Cu, though the real one is stable.", "Without a U, the gap in r²SCAN+rVV10 of a compound with moments on an open d shell can be several times too narrow.", "r²SCAN+rVV10 can choose the wrong magnetic order, or give one to a crystal that really has none."], "caution": "Some of these results are doubtful; see the notes after them.", "structure": {"cell": {"a": 7.198, "b": 8.552, "c": 9.65, "alpha": 96.21, "beta": 93.51, "gamma": 107.32}, "sites": [["N", "2i", 0.2642, 0.1012, 0.9519], ["N", "2i", 0.4583, 0.8852, 0.1338], ["H", "2i", 0.1249, 0.6736, 0.9495], ["H", "2i", 0.1306, 0.4305, 0.2927], ["H", "2i", 0.1614, 0.5897, 0.1044], ["H", "2i", 0.1734, 0.828, 0.3621], ["H", "2i", 0.2309, 0.5115, 0.9446], ["H", "2i", 0.2652, 0.0827, 0.5381], ["H", "2i", 0.2872, 0.9111, 0.7953], ["H", "2i", 0.3667, 0.3001, 0.7442], ["H", "2i", 0.3624, 0.586, 0.7204], ["H", "2i", 0.3683, 0.3296, 0.0915], ["H", "2i", 0.3567, 0.9212, 0.1881], ["Cu", "1a", 0, 0, 0], ["C", "2i", 0.1327, 0.1187, 0.2745], ["C", "2i", 0.1912, 0.2438, 0.4021], ["C", "2i", 0.1845, 0.403, 0.3913], ["C", "2i", 0.2243, 0.6232, 0.0076], ["C", "2i", 0.2579, 0.2063, 0.5296], ["C", "2i", 0.2478, 0.5262, 0.5054], ["C", "2i", 0.2477, 0.6975, 0.4932], ["C", "2i", 0.3165, 0.3287, 0.6447], ["C", "2i", 0.3136, 0.4883, 0.6326], ["C", "2i", 0.3531, 0.0257, 0.8629], ["C", "2i", 0.4035, 0.2449, 0.0143], ["C", "2i", 0.4216, 0.7452, 0.0384], ["O", "2i", 0.0543, 0.1613, 0.1686], ["O", "2i", 0.1643, 0.9819, 0.2721], ["O", "2i", 0.174, 0.7129, 0.3677], ["O", "2i", 0.3088, 0.812, 0.5877]], "relaxed_in": "r²SCAN+rVV10", "starting_structure": "a measured one from the Crystallography Open Database"}, "values": {"electron_mass_mₑ": "over 50", "electron_masses_by_direction_mₑ": {"at 9° from the normal to the bc plane": "over 50", "at 8° from b": "over 50", "at 2° from the normal to the ab plane": "over 50"}, "electron_density_of_states_mass_mₑ": 13, "effective_density_of_conduction_states_at_300_K_per_cm3": 1.2e+21, "conduction_bottom_at": "Γ", "distance_to_the_next_conduction_band_of_its_spin_eV": 0.93, "distance_to_the_conduction_bottom_of_the_other_spin_eV": 0.93, "hole_mass_mₑ": "over 50", "hole_masses_by_direction_mₑ": {"at 2° from a": 29, "at 4° from the normal to the ac plane": "over 50", "at 4° from the normal to the ab plane": "over 50"}, "hole_density_of_states_mass_mₑ": 12, "effective_density_of_valence_states_at_300_K_per_cm3": 1e+21, "valence_top_at": "zone-boundary point k = (0.5, −0.5, 0)", "distance_to_the_next_valence_band_of_its_spin_eV": 0.37, "distance_to_the_valence_top_of_the_other_spin_eV": 0.38}, "ground_state": {"method": "r²SCAN+rVV10", "program": "dft", "energy_above_hull_meV_per_atom": 179, "magnetic_order": "ferromagnetic", "kind_of_order_is_decided_in_this_method": false}, "notes_on_the_results": {"notes": ["Electrons, whose edge lies at Γ: 130 mₑ at 9° from the normal to the bc plane, 940 at 8° from b and 5200 at 2° from the normal to the ab plane, with a harmonic mean of 330. Their density-of-states mass, that of one band with both spins which would hold as many carriers as all their valleys do, is 13.1 mₑ. At the edge's own wavevector, the next band of its spin lies 1.01 eV higher. Among the states within 0.1 eV of the edge, that vertical distance falls to about 0.93 eV. The other spin's edge lies about 0.93 eV higher.", "Holes, whose edge lies at the zone-boundary point k = (0.5, −0.5, 0): 29.3 mₑ at 2° from a, 750 at 4° from the normal to the ac plane and 1800 at 4° from the normal to the ab plane, with a harmonic mean of 83. Their density-of-states mass, that of one band with both spins which would hold as many carriers as all their valleys do, is 11.7 mₑ. At the edge's own wavevector, the next band of its spin lies 0.45 eV lower. Among the states within 0.1 eV of the edge, that vertical distance falls to about 0.37 eV. The other spin's edge lies about 0.38 eV lower.", "HSE06 puts the valence top at Γ, so the holes' masses may differ from these.", "The gap of these bands, 1.93 eV, is well under HSE06's, 3.93, but HSE06 can overstate the gaps of such compounds, so either may be the nearer.", "The remaining notes are on the crystal's structure and ground state.", "The magnetic order is undecided, since the lowest states are too close to rank with confidence. The spins lie 7.2 Å or more apart and hardly couple, so they would be paramagnetic at all but the lowest temperatures."], "on_the_method": {"known_error": "We have no test on magnets or on crystals of molecules or on bands as narrow as its electrons' and holes', whose masses depend strongly on the functional, and whose real carriers often hop as small polarons."}}, "run_times": {"this_property": ["r²SCAN+rVV10 single point with band energies, 5 runs (59 atoms, 72 k-points, spin-polarised): from 57 s (bands at 40 k-points) to 3.2 min (bands at 320 k-points) on 16 vCPUs (Intel Xeon), summing to 9.7 min.", "BoltzTraP2, band interpolation and Boltzmann transport (59 atoms, 4 bands, 50 irreducible k-points): 2 s on 4 vCPUs (AMD EPYC).", "Together these used 2.6 vCPU-hours."]}}